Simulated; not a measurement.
{"formula": "Zr3Ga2", "space_group": "P4/mbm", "property": "phonon-limited electrical resistivity", "method": {"name": "An attempt at harmonic phonons and their coupling to each spin's electrons by linear response in PBEsol, without spin–orbit coupling", "program": "dft", "known_error": "It leaves out magnons and disorder of the spins, and in our tests it gave 0.24 to 0.79 times the measured resistivities of seven magnets that are ordered at 300 K, and Fe's current a polarisation of 21%, against 77% measured in a film (arXiv:2412.20531)."}, "notes": ["It's in PBEsol since we don't run r²SCAN's linear response on magnets.", "The remaining notes are on the crystal's structure and ground state.", "r²SCAN can give a metal moments that are too large, or that the real one lacks, and can choose the wrong order."], "structure": {"cell": {"a": 7.325, "c": 3.726}, "sites": [["Zr", "2a", 0, 0, 0], ["Zr", "4h", 0.1768, 0.6768, 0.5], ["Ga", "4g", 0.3779, 0.8779, 0]], "relaxed_in": "r²SCAN", "starting_structure": "a measured one from the Crystallography Open Database"}, "values": {"resistivity_300K_microohm_cm": null}, "ground_state": {"method": "r²SCAN", "program": "dft", "energy_above_hull_meV_per_atom": 0, "magnetic_order": "antiferromagnetic"}, "notes_on_the_results": {"notes": ["No value is given. PBEsol loses its moments, so the response would be of another state than the ground state's. Either state may be the real one."]}, "run_times": {"this_property": ["PBEsol single point (20 atoms, 36 k-points, spin-polarised): 32 s on 4 vCPUs (Intel Xeon Platinum 8488C).", "PBEsol relaxation (20 atoms, 5×5×5 k-mesh, 5 steps): 12 s on 16 vCPUs (Intel Xeon).", "PBEsol single point (20 atoms, 250 k-points): 38 s on 4 vCPUs (Intel Xeon).", "PBEsol single point (20 atoms, 250 k-points, spin-polarised): 24 s on 16 vCPUs (Intel Xeon).", "Together these used 14 vCPU-minutes."]}}